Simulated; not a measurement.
{"formula": "Mo3Ga", "space_group": "Pm-3n", "property": "relaxed structure and ground state", "method": {"name": "rev-vdW-DF2", "program": "VASP 6.6.1", "in_general": "The crystal is relaxed with density functional theory in VASP, a plane-wave PAW code, using rev-vdW-DF2, a nonlocal van der Waals functional, with spin. DFT starts from a learned potential's guess (PET-MAD or PET-OMat) where that lies near the starting structure, and from the starting structure too where the guess goes far. A few collinear magnetic orders are tried wherever a moment survives, and the relaxation keeps the starting symmetry unless such an order lowers it. All this is at 0 K, for perfectly ordered crystals, without zero-point energy, spin–orbit coupling or a Hubbard U. VASP gives the energies, forces and stresses, and our own optimiser moves the atoms and the cell, with the stress corrected for the finite cutoff."}, "structure": {"cell": {"a": 4.943}, "sites": [["Mo", "6c", 0.25, 0, 0.5], ["Ga", "2a", 0, 0, 0]], "relaxed_in": "rev-vdW-DF2", "starting_structure": "a measured one from the Crystallography Open Database", "before_relaxation": {"space_group": "Pm-3n", "cell": {"a": 4.945}, "sites": [["Mo", "6c", 0.25, 0, 0.5], ["Ga", "2a", 0, 0, 0]]}}, "values": {"volume_Å3_per_atom": 15.1, "density_g_per_cm3": 9.83, "formation_energy_eV_per_atom": -0.151, "band_gap_eV": 0.0, "magnetic_order": "none"}, "measured": ["Measured at 300 K: a = 4.945 Å (Routledge et al., Chemistry of Materials, 2021; COD 4003990). The relaxed volume is 0.1% smaller."], "notes_on_the_results": {"notes": ["Relaxed Mo₃Ga: space group Pm-3n, 8 atoms in the primitive cell, 15.10 Å³ per atom, 9.83 g/cm³", "Neighbours: Mo has 10 Mo (2 at 2.47 and 8 at 3.03 Å) and 4 Ga at 2.76 Å. Ga has 12 Mo at 2.76 Å [icosahedron].", "Formation energy: −0.151 eV per atom, from bcc Mo (space group Im-3m) and α-Ga (space group Cmce).", "Magnetism: no moments. No lower state came from starting with parallel spins.", "Band gap (rev-vdW-DF2): none, so it is a metal. The density of states at the Fermi level, averaged over about 0.1 eV, is 0.47 per eV per atom."]}, "run_times": {"this_calculation": ["VASP, rev-vdW-DF2 single point, 4 runs (8 atoms): from 35 s (54 k-points, spin-polarised, light settings) to 52 s (500 k-points) on 16 vCPUs (AMD EPYC), summing to 2.8 min.", "The learned potential PET-OMat, finite-difference Hessian to precondition DFT's relaxation (8 atoms): 8 s on 4 vCPUs (AMD EPYC).", "VASP, rev-vdW-DF2 relaxation (8 atoms, 256 k-points, 3 steps): 93 s on 16 vCPUs (AMD EPYC).", "VASP, rev-vdW-DF2 single point with band energies (8 atoms, 500 k-points, bands at 44 k-points): 91 s on 16 vCPUs (AMD EPYC).", "Together these used 95 vCPU-minutes."]}}